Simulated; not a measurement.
{"formula": "Ca4InO5", "space_group": "I4/m", "property": "optical response and colour of a metal", "method": {"name": "r²SCAN", "program": "dft", "known_error": "In our tests on 21 metals, its reflectance near 633 nm missed the measured one by 4 percentage points in the median, but by 19 to 28 in copper, TiN and AuAl₂, and in an earlier test by 38 in VN."}, "notes": ["The spectrum is that of independent particles, without local fields or spin–orbit coupling. The free electrons' damping isn't calculated, but taken as 0.1 eV. The transitions between bands are smeared by 0.1 eV, and their lifetimes, which would smooth peaks and dips, are left out.", "A reflectance is a flat surface's at normal incidence, and the colour is that of its mirror reflection in daylight. They and ε are means over polarisations. The film is free-standing and has that mean ε, and the sunlight is AM1.5G. The sphere is far smaller than the wavelength, and a value for a range is a mean over photon energy. The dip is the lowest clear local minimum from 390 to 750 nm, and its place is only rough.", "The lowest plasmon is taken as the first energy at which ε₁ rises through zero with an ε₂ under 2, or under 5 if that zero is sharp. The strongest peak of energy loss can lie far higher."], "caution": "Some of these results are doubtful; see the notes after them.", "values": {"unscreened_plasma_energy_of_free_electrons_eV": 2.22, "least_unscreened_plasma_energy_over_polarisations_eV": 0.62, "polarisation_of_plasmon_and_onset": "along c", "lowest_plasmon_eV": 1.86, "interband_onset_eV": 3.8, "width_of_clear_window_above_plasmon_eV": 1.94, "reflectance_percent": {"450 nm": 13, "550 nm": 10, "633 nm": 11, "650 nm": 14}, "permittivity_at_633_nm": {"ε1": 3.3, "ε2": 0.07}, "dip_in_reflectance": {"wavelength_nm": 590, "reflectance_percent": 9}, "interband_ε2": {"0.5 eV": 0.0, "0.75 eV": 0.0, "1 eV": 0.0, "1.25 eV": 0.0, "1.5 eV": 0.0, "2 eV": 0.0, "3 eV": 0.38, "5 eV": 1.2}, "colour_CIELAB": {"L*": 38, "a*": 3, "b*": -6, "C*": 7}, "sunlight_absorbed_by_an_opaque_piece_percent": 74, "daylight_through_a_10_nm_film_percent": 97, "width_of_hyperbolic_range_eV": 1.49, "absorption_of_a_small_sphere_in_water_um2_per_um3": {"400 to 700 nm": 1.1, "700 to 1350 nm": 15}, "mean_interband_ε2_from_800_to_2500_nm": 0.0}, "structure": {"cell": {"a": 7.665, "c": 4.774}, "sites": [["Ca", "8h", 0.1988, 0.3969, 0], ["In", "2a", 0, 0, 0], ["O", "2b", 0, 0, 0.5], ["O", "8h", 0.1049, 0.6908, 0]], "relaxed_in": "r²SCAN", "starting_structure": "a calculated one from the Alexandria database"}, "ground_state": {"method": "r²SCAN", "program": "dft", "energy_above_hull_meV_per_atom": 124, "magnetic_order": "none"}, "notes_on_the_results": {"notes": ["The free electrons' plasma energy is 2.22 eV (0.6 across c and 3.8 along c). The plasmon is given for light polarised along c, where the crystal conducts best. With the transitions between bands, the lowest plasmon lies at 1.86 eV, where that polarisation's ε₁ rises through zero and ε₂, with the free electrons' part, is 0.22. By axis, the lowest plasmons are: 0.28 eV across c and 1.86 eV along c.", "Up to 8 eV, the mean ε₂ of the transitions between bands has local peaks of 3.8 at 4.2 eV and 6.2 at 6.9 eV. For light polarised along c, the ε₂ of the transitions between bands first reaches 1 at 3.80 eV. It stays under 1 from the plasmon up to 3.80 eV, which is a clear window of 1.94 eV.", "At 633 nm, depending on the polarisation, it reflects 14% across c and 5% along c, a contrast of 9 points.", "Between 0.5 and 5 eV, a small sphere of it in water absorbs with its most prominent peak at 1.37 eV, where its cross-section for each volume is 90 μm² per μm³ and ε is −3.5 + 0.54i for the polarisation that absorbs most. The sphere's plasmon needs ε₁ near −3.5 and a small ε₂.", "From 0.32 eV to 1.81 eV the crystal is hyperbolic: ε₁ is negative for one polarisation and positive for another, and in both larger in size than ε₂. The loss matters least at 1.09 eV, where ε is 4.2 + 0.03i across c and −7.9 + 1.1i along c. Its lower end is set by the positive ε₁, and just beyond it ε is 0.86 + 1.2i across c. Its upper end is set by the negative ε₁, and just beyond it ε is −0.21 + 0.23i along c.", "Its free electrons move almost only along one direction. Such a metal often opens a gap by a Peierls distortion, which needs a larger cell or less symmetry than the relaxation allows."]}, "run_times": {"this_property": ["r²SCAN single point with independent-particle optics (10 atoms, 500 k-points, 64 empty bands): 15 min on 4 vCPUs (AMD EPYC)."]}}